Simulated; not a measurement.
{"formula": "CeCrPO", "space_group": "P4/nmm", "property": "electric field gradients and quadrupole couplings", "method": {"name": "r²SCAN", "program": "dft", "known_error": "In our tests on 74 crystals, none a known magnet or with a U, 83 quadrupole couplings lay typically 10% from the measured ones, but small ones can be far off, and in four salts with nearly degenerate d orbitals Fe's Mössbauer splittings were mostly 1.6 to 3 times too large."}, "notes": ["The gradients are for atoms at rest. Vzz is the tensor's principal value of largest size. A coupling is the size of eQVzz/h, for the isotope's tabulated quadrupole moment Q (Stone, IAEA, INDC(NDS)-0833, 2021).", "Spin–orbit coupling is left out, which can move the gradients at and beside Ce. In our tests it moved some heavy elements' by next to nothing, and Bi's in Bi₂Se₃ by over half.", "The gradients are those of the magnetic state, whose order, uneven filling of the orbitals or slight distortion can give a site a gradient or an asymmetry that the structure's symmetry forbids. Where it makes a site's atoms differ, the largest is given. An NQR line leaves out the hyperfine field of that order, which would split it.", "The remaining notes are on the crystal's structure and ground state.", "r²SCAN leaves the 4f electron of trivalent Ce at the Fermi level, which can make an insulator a metal. A partly filled 4f shell has several states in r²SCAN, and a calculation can end in one that is up to 0.1 eV per atom above the lowest.", "r²SCAN can give a metal moments that are too large, or that the real one lacks, and can choose the wrong order."], "caution": "Some of these results are doubtful; see the notes after them.", "structure": {"origin_choice": 2, "cell": {"a": 3.902, "c": 8.571}, "sites": [["Ce", "2c", 0.25, 0.25, 0.3528], ["Cr", "2a", 0.75, 0.25, 0], ["P", "2c", 0.25, 0.25, 0.8333], ["O", "2b", 0.75, 0.25, 0.5]], "relaxed_in": "r²SCAN", "starting_structure": "a calculated one from the Open Quantum Materials Database"}, "values": {"sites": {"Ce": {"Vzz_1e21_V_per_m2": null}, "Cr": {"Vzz_1e21_V_per_m2": 3.19, "asymmetry": 0.2, "isotope": "53Cr", "quadrupole_coupling_size_MHz": 11.6, "highest_NQR_line_MHz": 5.82}, "P": {"Vzz_1e21_V_per_m2": -0.99, "asymmetry": 0.72}, "O": {"Vzz_1e21_V_per_m2": 0.68, "asymmetry": 0.03, "Vzz_axis": "along c", "isotope": "17O", "quadrupole_coupling_size_MHz": 0.424, "highest_NQR_line_MHz": 0.127}}}, "ground_state": {"method": "r²SCAN", "program": "dft", "energy_above_hull_meV_per_atom": 0, "magnetic_order": "antiferromagnetic", "kind_of_order_is_decided_in_this_method": false}, "notes_on_the_results": {"notes": ["In 10²¹ V/m², Vzz comes out as −3.06 (asymmetry 0.14) at Ce. That isn't given as a value, since the f shell may be partly filled, and this calculation can't be relied on for which of its orbitals are filled.", "By Löwdin's projections, O's p orbital along the axis of Vzz holds 1.61 electrons, and the two across it 1.61 each on average. These counts move charge from anions to cations, so they compare only between sites with like neighbours, and to about 0.03 electron. In our tests an imbalance of under 0.2 electron followed the gradient poorly.", "At Cr and P, a coarser mesh of k-points may change the gradient by up to a quarter, or by 0.04 × 10²¹ V/m² where it is small.", "The remaining notes are on the crystal's structure and ground state.", "The magnetic order is undecided, since the lowest states are too close to rank with confidence.", "In its magnetic order, a distortion shifts atoms by up to 0.01 Å, which is averaged out in the structure that is given."]}, "run_times": {"this_property": ["r²SCAN single point with electric field gradients, 2 runs (16 atoms, spin-polarised): 1.8 min (324 k-points) and 2.6 min (756 k-points) on 16 vCPUs (Intel Xeon).", "r²SCAN single point (16 atoms, 324 k-points, spin-polarised): 1.7 min on 16 vCPUs (Intel Xeon).", "Together these used 97 vCPU-minutes."]}}